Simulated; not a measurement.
{"series": "Hf0.5Zr0.5O2 with 2n Gd on cation sites, n Ge on cation sites and n anion vacancies, in a cell of 32 formula units, stress-free", "what_changes": "the number n", "about": "These values are gathered from the members' own records, and the series may have further members that aren't given here. A pair of members is compared in the methods that have both. The methods disagree on it if two put it in opposite orders, each by more than any stated margin, and it's otherwise too close to tell if one is within that margin. Signs are counted likewise. A percentage is null where the mean size is within the margin. Agreement between methods doesn't show that they're right.", "quantities": [{"quantity": "the monoclinic (P2₁/c) phase's energy over the polar phase's, in meV per formula unit", "methods_and_checks": ["DFT, from structures that the learned potential PET-MAD proposed. Each semilocal functional has its own relaxations, and any other method is a single point on those of r²SCAN+rVV10. The nearest checks against measurements follow, for r²SCAN+rVV10. The tetragonal phase's energy over the monoclinic's at 0 K, against the heats of that change in hot HfO2 and ZrO2: 28% too high on 2 values (mark 30%); the change is 98% off. This missed our marks. Whether the dopants with which one lab found a high remanent polarisation (Y, La, Sr, Ba, Nd, Sm and Er) favour polar over monoclinic HfO2, at 6.25%, more than those with a low one (Al, Ga, In, Mg, Co and Ni): 42 of 42 pairs go the right way. This met our marks. The order within either group wasn't tested. Which way HfO2's phases move with more Y, Sr, Ba, Mg or Ce, against experiment: 5 of 6 go the right way. This met our marks. The wrong one is Mg's."], "members": [{"member": "n = 0 (Hf16Zr16O64)", "r²SCAN+rVV10": -38.9, "r²SCAN": -55.7, "PBEsol": -56.4, "LDA": -44.2, "HSE06": -65.6}, {"member": "n = 1 (Zr15Hf14Gd2GeO63)", "r²SCAN+rVV10": -24.4, "r²SCAN": -41.4, "PBEsol": -42.3, "LDA": -28.1, "HSE06": -53.0}, {"member": "n = 2 (Hf13Zr13Gd4Ge2O62)", "r²SCAN": -19.7, "PBEsol": -24.7, "LDA": -14.3, "HSE06": -31.3}]}, {"quantity": "the tetragonal (P4₂/nmc) phase's energy over the polar phase's, in meV per formula unit", "methods_and_checks": ["DFT, from structures that the learned potential PET-MAD proposed. Each semilocal functional has its own relaxations, and any other method is a single point on those of r²SCAN+rVV10. The nearest checks against measurements follow, for r²SCAN+rVV10. The tetragonal phase's energy over the monoclinic's at 0 K, against the heats of that change in hot HfO2 and ZrO2: 28% too high on 2 values (mark 30%); the change is 98% off. This missed our marks. Whether the dopants with which one lab found a high remanent polarisation (Y, La, Sr, Ba, Nd, Sm and Er) favour polar over monoclinic HfO2, at 6.25%, more than those with a low one (Al, Ga, In, Mg, Co and Ni): 42 of 42 pairs go the right way. This met our marks. The order within either group wasn't tested. Which way HfO2's phases move with more Y, Sr, Ba, Mg or Ce, against experiment: 5 of 6 go the right way. This met our marks. The wrong one is Mg's."], "members": [{"member": "n = 0 (Hf16Zr16O64)", "r²SCAN+rVV10": 53.9, "r²SCAN": 56.4, "PBEsol": 50.5, "LDA": 39.2, "HSE06": 54.2}, {"member": "n = 1 (Zr15Hf14Gd2GeO63)", "r²SCAN+rVV10": -12.1, "r²SCAN": -6.4, "PBEsol": -12.1, "LDA": -25.9, "HSE06": -9.5}, {"member": "n = 2 (Hf13Zr13Gd4Ge2O62)", "r²SCAN": -34.4, "PBEsol": -38.3, "LDA": -54.2, "HSE06": -36.6}]}, {"quantity": "the polar phase's gap, in eV", "methods_and_checks": ["DFT, from structures that the learned potential PET-MAD proposed. Each semilocal functional has its own relaxations, and any other method is a single point on those of r²SCAN+rVV10. The gap counts a defect's level. The nearest checks against measurements follow. The HSE06 gap, against a film of Hf0.5Zr0.5O2: 6% too high on 1 value (mark 10%). This met our marks."], "members": [{"member": "n = 0 (Hf16Zr16O64)", "r²SCAN+rVV10": 4.58, "r²SCAN": 4.58, "PBEsol": 4.03, "LDA": 4.05, "HSE06": 5.72}, {"member": "n = 1 (Zr15Hf14Gd2GeO63)", "r²SCAN+rVV10": 4.11, "r²SCAN": 4.11, "PBEsol": 3.63, "LDA": 3.67, "HSE06": 5.22}, {"member": "n = 2 (Hf13Zr13Gd4Ge2O62)", "r²SCAN+rVV10": 4.11, "r²SCAN": 4.13, "PBEsol": 3.43, "LDA": 3.45, "HSE06": 5.23}], "agreement": {"margin": 0.03, "all methods": {"on_each_member's_sign": {"agree": 3, "disagree": 0}, "on_each_pair's_order": {"agree": 2, "disagree": 0, "too_close_to_tell": 1}}, "r²SCAN against r²SCAN+rVV10": {"on_each_member's_sign": {"agree": 3, "disagree": 0}, "on_each_pair's_order": {"agree": 2, "disagree": 0, "too_close_to_tell": 1}, "mean_difference": 0.00667, "mean_absolute_difference_as_percent_of_the_mean_size": 0.2, "mean_absolute_difference_in_changes_between_members_as_percent_of_their_mean_size": 4.3}, "PBEsol against r²SCAN+rVV10": {"on_each_member's_sign": {"agree": 3, "disagree": 0}, "on_each_pair's_order": {"agree": 2, "disagree": 0, "too_close_to_tell": 1}, "mean_difference": -0.57, "mean_absolute_difference_as_percent_of_the_mean_size": 13.4, "mean_absolute_difference_in_changes_between_members_as_percent_of_their_mean_size": 42.6}, "LDA against r²SCAN+rVV10": {"on_each_member's_sign": {"agree": 3, "disagree": 0}, "on_each_pair's_order": {"agree": 2, "disagree": 0, "too_close_to_tell": 1}, "mean_difference": -0.543, "mean_absolute_difference_as_percent_of_the_mean_size": 12.7, "mean_absolute_difference_in_changes_between_members_as_percent_of_their_mean_size": 46.8}, "HSE06 against r²SCAN+rVV10": {"on_each_member's_sign": {"agree": 3, "disagree": 0}, "on_each_pair's_order": {"agree": 2, "disagree": 0, "too_close_to_tell": 1}, "mean_difference": 1.12, "mean_absolute_difference_as_percent_of_the_mean_size": 26.3, "mean_absolute_difference_in_changes_between_members_as_percent_of_their_mean_size": 6.4}}}, {"quantity": "the barrier to uniform reversal by the tetragonal structure, in meV per formula unit", "methods_and_checks": ["DFT, from structures that the learned potential PET-MAD proposed. Each semilocal functional has its own relaxations, and any other method is a single point on those of r²SCAN+rVV10. A barrier is its top over the starting state, so it leaves out the larger climb from any lower structure on the way. Barriers have no measured values. The nearest checks against measurements follow, for r²SCAN+rVV10. The steepest slope of a uniform reversal's energy against its polarisation, on the route where it's least, against the coercive fields along c of (111) HfO2 films with Ce, Y or Zr: 7.7 times as large on 5 values (mark 50%). This missed our marks. Films switch by nuclei and moving walls."], "members": [{"member": "n = 0 (Hf16Zr16O64)", "r²SCAN+rVV10": 62.2, "r²SCAN": 61.1, "PBEsol": 59.2, "LDA": 56.9, "HSE06": 59.4}, {"member": "n = 1 (Zr15Hf14Gd2GeO63)", "r²SCAN+rVV10": 39.4, "r²SCAN": 39.5, "PBEsol": 37.5, "LDA": 35.3, "HSE06": 38.5}, {"member": "n = 2 (Hf13Zr13Gd4Ge2O62)", "note": "No value, as the reversed state relaxed to a structure nearer to the tetragonal phase."}], "agreement": {"margin": 2.0, "all methods": {"on_each_member's_sign": {"agree": 2, "disagree": 0}, "on_each_pair's_order": {"agree": 1, "disagree": 0}}, "r²SCAN against r²SCAN+rVV10": {"on_each_member's_sign": {"agree": 2, "disagree": 0}, "on_each_pair's_order": {"agree": 1, "disagree": 0}, "mean_difference": -0.5, "mean_absolute_difference_as_percent_of_the_mean_size": 1.2, "mean_absolute_difference_in_changes_between_members_as_percent_of_their_mean_size": 5.3}, "PBEsol against r²SCAN+rVV10": {"on_each_member's_sign": {"agree": 2, "disagree": 0}, "on_each_pair's_order": {"agree": 1, "disagree": 0}, "mean_difference": -2.45, "mean_absolute_difference_as_percent_of_the_mean_size": 4.8, "mean_absolute_difference_in_changes_between_members_as_percent_of_their_mean_size": 4.8}, "LDA against r²SCAN+rVV10": {"on_each_member's_sign": {"agree": 2, "disagree": 0}, "on_each_pair's_order": {"agree": 1, "disagree": 0}, "mean_difference": -4.7, "mean_absolute_difference_as_percent_of_the_mean_size": 9.3, "mean_absolute_difference_in_changes_between_members_as_percent_of_their_mean_size": 5.3}, "HSE06 against r²SCAN+rVV10": {"on_each_member's_sign": {"agree": 2, "disagree": 0}, "on_each_pair's_order": {"agree": 1, "disagree": 0}, "mean_difference": -1.85, "mean_absolute_difference_as_percent_of_the_mean_size": 3.6, "mean_absolute_difference_in_changes_between_members_as_percent_of_their_mean_size": 8.3}}}, {"quantity": "the barrier to uniform reversal across the cation planes, in meV per formula unit", "methods_and_checks": ["DFT, from structures that the learned potential PET-MAD proposed. Each semilocal functional has its own relaxations, and any other method is a single point on those of r²SCAN+rVV10. A barrier is its top over the starting state, so it leaves out the larger climb from any lower structure on the way. Barriers have no measured values. The nearest checks against measurements follow, for r²SCAN+rVV10. The steepest slope of a uniform reversal's energy against its polarisation, on the route where it's least, against the coercive fields along c of (111) HfO2 films with Ce, Y or Zr: 7.7 times as large on 5 values (mark 50%). This missed our marks. Films switch by nuclei and moving walls."], "members": [{"member": "n = 0 (Hf16Zr16O64)", "r²SCAN+rVV10": 148.2, "r²SCAN": 161.8, "PBEsol": 152.4, "LDA": 148.3, "HSE06": 181.5}, {"member": "n = 1 (Zr15Hf14Gd2GeO63)", "r²SCAN+rVV10": 138.3, "r²SCAN": 150.2, "PBEsol": 138.2, "LDA": 134.6, "HSE06": 168.3}, {"member": "n = 2 (Hf13Zr13Gd4Ge2O62)", "note": "No value, as the reversed state relaxed to a structure nearer to the tetragonal phase."}], "agreement": {"margin": 2.0, "all methods": {"on_each_member's_sign": {"agree": 2, "disagree": 0}, "on_each_pair's_order": {"agree": 1, "disagree": 0}}, "r²SCAN against r²SCAN+rVV10": {"on_each_member's_sign": {"agree": 2, "disagree": 0}, "on_each_pair's_order": {"agree": 1, "disagree": 0}, "mean_difference": 12.8, "mean_absolute_difference_as_percent_of_the_mean_size": 8.9, "mean_absolute_difference_in_changes_between_members_as_percent_of_their_mean_size": 17.2}, "PBEsol against r²SCAN+rVV10": {"on_each_member's_sign": {"agree": 2, "disagree": 0}, "on_each_pair's_order": {"agree": 1, "disagree": 0}, "mean_difference": 2.05, "mean_absolute_difference_as_percent_of_the_mean_size": 1.5, "mean_absolute_difference_in_changes_between_members_as_percent_of_their_mean_size": 43.4}, "LDA against r²SCAN+rVV10": {"on_each_member's_sign": {"agree": 2, "disagree": 0}, "on_each_pair's_order": {"agree": 1, "disagree": 0}, "mean_difference": -1.8, "mean_absolute_difference_as_percent_of_the_mean_size": 1.3, "mean_absolute_difference_in_changes_between_members_as_percent_of_their_mean_size": 38.4}, "HSE06 against r²SCAN+rVV10": {"on_each_member's_sign": {"agree": 2, "disagree": 0}, "on_each_pair's_order": {"agree": 1, "disagree": 0}, "mean_difference": 31.7, "mean_absolute_difference_as_percent_of_the_mean_size": 22.1, "mean_absolute_difference_in_changes_between_members_as_percent_of_their_mean_size": 33.3}}}, {"quantity": "the barrier on the lowest free path found, in meV per formula unit", "methods_and_checks": ["DFT, from structures that the learned potential PET-MAD proposed. Each semilocal functional has its own relaxations, and any other method is a single point on those of r²SCAN+rVV10. A barrier is its top over the starting state, so it leaves out the larger climb from any lower structure on the way. On a free path the rows of atoms needn't reverse in step, so its barrier depends on the cell's size. The main method is r²SCAN+rVV10. The other methods have only the saddle that is highest in the main one. Barriers have no measured values. The nearest checks against measurements follow, for r²SCAN+rVV10. The steepest slope of a uniform reversal's energy against its polarisation, on the route where it's least, against the coercive fields along c of (111) HfO2 films with Ce, Y or Zr: 7.7 times as large on 5 values (mark 50%). This missed our marks. Films switch by nuclei and moving walls."], "members": [{"member": "n = 0 (Hf16Zr16O64)", "r²SCAN+rVV10": 56.8, "r²SCAN": 61.4, "PBEsol": 56.3, "LDA": 55.9}, {"member": "n = 1 (Zr15Hf14Gd2GeO63)", "r²SCAN+rVV10": 29.8, "r²SCAN": 28.8, "PBEsol": 27.6, "LDA": 28.3, "HSE06": 27.8}, {"member": "n = 2 (Hf13Zr13Gd4Ge2O62)", "note": "No value, for a reason that its own record gives."}]}, {"quantity": "the polarisation that reverses by the tetragonal structure, in μC/cm²", "methods_and_checks": ["DFT, from structures that the learned potential PET-MAD proposed. Each semilocal functional has its own relaxations, and any other method is a single point on those of r²SCAN+rVV10. The nearest checks against measurements follow, for r²SCAN+rVV10. The polarisation by the tetragonal route, against spontaneous ones inferred from Y-doped HfO2 films: 12% off on 3 values (mark 20%). This met our marks. That polarisation, against √3 times the remanent one of (111) HfO2 films with Ce, Y or Zr: 2.1 times as large on 5 values (mark 20%); the changes are 46% off; 2 of 2 go the right way. This missed our marks. A remanent value counts only the part of a film that is polar and switches."], "members": [{"member": "n = 0 (Hf16Zr16O64)", "r²SCAN+rVV10": 53.8, "r²SCAN": 52.0, "PBEsol": 54.5, "LDA": 56.7}, {"member": "n = 1 (Zr15Hf14Gd2GeO63)", "r²SCAN+rVV10": 45.0, "r²SCAN": 43.4, "PBEsol": 46.2, "LDA": 47.8}, {"member": "n = 2 (Hf13Zr13Gd4Ge2O62)", "note": "No value, as the reversed state relaxed to a structure nearer to the tetragonal phase."}], "agreement": {"margin": 0.3, "all methods": {"on_each_member's_sign": {"agree": 2, "disagree": 0}, "on_each_pair's_order": {"agree": 1, "disagree": 0}}, "r²SCAN against r²SCAN+rVV10": {"on_each_member's_sign": {"agree": 2, "disagree": 0}, "on_each_pair's_order": {"agree": 1, "disagree": 0}, "mean_difference": -1.7, "mean_absolute_difference_as_percent_of_the_mean_size": 3.4, "mean_absolute_difference_in_changes_between_members_as_percent_of_their_mean_size": 2.3}, "PBEsol against r²SCAN+rVV10": {"on_each_member's_sign": {"agree": 2, "disagree": 0}, "on_each_pair's_order": {"agree": 1, "disagree": 0}, "mean_difference": 0.95, "mean_absolute_difference_as_percent_of_the_mean_size": 1.9, "mean_absolute_difference_in_changes_between_members_as_percent_of_their_mean_size": 5.7}, "LDA against r²SCAN+rVV10": {"on_each_member's_sign": {"agree": 2, "disagree": 0}, "on_each_pair's_order": {"agree": 1, "disagree": 0}, "mean_difference": 2.85, "mean_absolute_difference_as_percent_of_the_mean_size": 5.8, "mean_absolute_difference_in_changes_between_members_as_percent_of_their_mean_size": 1.1}}}, {"quantity": "the polarisation that reverses across the cation planes, in μC/cm²", "methods_and_checks": ["DFT, from structures that the learned potential PET-MAD proposed. Each semilocal functional has its own relaxations, and any other method is a single point on those of r²SCAN+rVV10. The nearest checks against measurements follow, for r²SCAN+rVV10. The polarisation by the tetragonal route, against spontaneous ones inferred from Y-doped HfO2 films: 12% off on 3 values (mark 20%). This met our marks. That polarisation, against √3 times the remanent one of (111) HfO2 films with Ce, Y or Zr: 2.1 times as large on 5 values (mark 20%); the changes are 46% off; 2 of 2 go the right way. This missed our marks. A remanent value counts only the part of a film that is polar and switches."], "members": [{"member": "n = 0 (Hf16Zr16O64)", "r²SCAN+rVV10": 67.3, "r²SCAN": 68.5, "PBEsol": 67.0, "LDA": 66.7}, {"member": "n = 1 (Zr15Hf14Gd2GeO63)", "r²SCAN+rVV10": 69.5, "r²SCAN": 70.4, "PBEsol": 69.0, "LDA": 69.4}, {"member": "n = 2 (Hf13Zr13Gd4Ge2O62)", "note": "No value, as the reversed state relaxed to a structure nearer to the tetragonal phase."}], "agreement": {"margin": 0.3, "all methods": {"on_each_member's_sign": {"agree": 2, "disagree": 0}, "on_each_pair's_order": {"agree": 1, "disagree": 0}}, "r²SCAN against r²SCAN+rVV10": {"on_each_member's_sign": {"agree": 2, "disagree": 0}, "on_each_pair's_order": {"agree": 1, "disagree": 0}, "mean_difference": 1.05, "mean_absolute_difference_as_percent_of_the_mean_size": 1.5, "mean_absolute_difference_in_changes_between_members_as_percent_of_their_mean_size": 13.6}, "PBEsol against r²SCAN+rVV10": {"on_each_member's_sign": {"agree": 2, "disagree": 0}, "on_each_pair's_order": {"agree": 1, "disagree": 0}, "mean_difference": -0.4, "mean_absolute_difference_as_percent_of_the_mean_size": 0.6, "mean_absolute_difference_in_changes_between_members_as_percent_of_their_mean_size": 9.1}, "LDA against r²SCAN+rVV10": {"on_each_member's_sign": {"agree": 2, "disagree": 0}, "on_each_pair's_order": {"agree": 1, "disagree": 0}, "mean_difference": -0.35, "mean_absolute_difference_as_percent_of_the_mean_size": 0.5, "mean_absolute_difference_in_changes_between_members_as_percent_of_their_mean_size": 22.7}}}]}